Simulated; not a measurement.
{"formula": "V3Pd7", "space_group": "C2/m", "property": "orbital make-up of the electronic states", "method": {"name": "r²SCAN, with Löwdin's projections of the states", "program": "our DFT code", "known_error": "In our tests on 61 crystals, our DFT code and VASP agreed within 0.05 eV on a centre and 1 point on a share nine times in ten, but another choice of orbitals often changes a share by 10 to 60% of itself, and typically moves a centre by 0.1 eV, or by 0.3 for an early metal's d and 0.7 for a metal's p."}, "notes": ["Our DFT code projects the states on free atoms' orbitals, made orthogonal by Löwdin's method, and our own script averages over energy, so counts and shares are approximate.", "A shell's centre is the mean energy of the middle 80% of its filled states, over all its element's atoms, and its marks are the means around their 10% and 90% points. Its count includes its share of the bonds, so a formally empty shell has one too.", "Energies are from the Fermi level, and states are counted down to −12 eV, or −17 for V 3d. A shell may have gaps between its marks, so its centre is a mean and needn't be a level. Weight in a distant band can pull a mark far out, and the centre too.", "Densities of states are of both spins, and are converged to about 5%, except beside narrow peaks and in dips. Those at the Fermi level are averaged over about 0.1 eV, so beside a steep edge they take in its tail.", "The rest of the states lies in shells that aren't named, such as most elements' outer s, or in no orbital, as between the atoms. Most metals' empty p shells aren't projected on, so their neighbours' counts and shares take in part of that weight.", "The remaining notes are on the crystal's structure and ground state.", "r²SCAN can give a metal moments that are too large, or that the real one lacks, and can choose the wrong order."], "values": {"filled_shells": {"V 3d": {"electrons_per_atom": 3.7, "centre_eV": -1.84, "lower_mark_eV": -4.7, "upper_mark_eV": -0.2}, "Pd 4d": {"electrons_per_atom": 9.3, "centre_eV": -3.31, "lower_mark_eV": -5.1, "upper_mark_eV": -1.3}}, "states_at_the_fermi_level_per_eV_per_atom": 0.78, "mean_states_per_eV_per_atom_in_ranges_from_the_fermi_level": {"−1.5 to 0 eV": 0.96, "−0.3 to 0 eV": 0.85, "0 to 0.3 eV": 0.81, "0 to 1.5 eV": 0.8}, "shares_at_the_fermi_level_percent": {"V 3d": 58, "Pd 4d": 29, "the rest": 12}, "states_at_the_fermi_level_per_eV_per_atom_of_its_element": {"V 3d": 1.52, "Pd 4d": 0.33}}, "structure": {"cell": {"a": 14.006, "b": 3.888, "c": 5.48, "beta": 101.7}, "sites": [["V", "2a", 0, 0, 0], ["V", "4i", 0.1989, 0, 0.6074], ["Pd", "2c", 0, 0, 0.5], ["Pd", "4i", 0.2011, 0, 0.1103], ["Pd", "4i", 0.3957, 0, 0.6892], ["Pd", "4i", 0.4027, 0, 0.1948]], "relaxed_in": "r²SCAN", "starting_structure": "a calculated one from the Alexandria database"}, "ground_state": {"method": "r²SCAN", "program": "our DFT code", "energy_above_hull_meV_per_atom": 23, "magnetic_order": "antiferromagnetic"}, "notes_on_the_results": {"notes": ["Within 1.5 eV of the Fermi level the density of states, per eV and atom and averaged over about 0.1 eV, is highest (1.19) at the lower end of that range. Within 1.5 eV of the Fermi level it is lowest (0.68) at +0.95 eV."]}, "run_times": {"this_property": ["Our DFT code, r²SCAN single point with density of states (20 atoms, 175 k-points, 1,080-point k-mesh for the density of states, spin-polarised): 4.3 min on 16 vCPUs (AMD EPYC)."]}}